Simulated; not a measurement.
{"formula": "C10H14B2CdCl4N2O4", "space_group": "P-1", "property": "point defect", "of": {"defect": "F on O's site", "site": ["O", "2i", 0.198, 0.2047, 0.5034]}, "method": {"name": "HSE06 supercell at one k-point, with the atoms held where r²SCAN+rVV10 left them after a search in PBEsol, and corrected for its size", "program": "VASP 6.6.1, with our DFT code for the band gap and the permittivities, and pydefect 0.10.1 for the correction"}, "notes": ["The remaining notes are on the crystal's structure and ground state.", "The gap in r²SCAN+rVV10 is typically 20 to 30% too narrow, by our tests."], "caution": "Some of these results are doubtful; see the notes after them.", "structure": {"cell": {"a": 3.756, "b": 7.839, "c": 14.106, "alpha": 84.73, "beta": 81.66, "gamma": 79.11}, "sites": [["N", "2i", 0.4742, 0.3855, 0.7794], ["H", "2i", 0.0525, 0.0433, 0.3113], ["H", "2i", 0.1099, 0.1098, 0.5451], ["H", "2i", 0.3062, 0.5107, 0.4519], ["H", "2i", 0.3257, 0.2248, 0.2034], ["H", "2i", 0.399, 0.2821, 0.8232], ["H", "2i", 0.4707, 0.5243, 0.897], ["H", "2i", 0.5124, 0.7512, 0.3394], ["Cd", "1a", 0, 0, 0], ["B", "2i", 0.1851, 0.1916, 0.409], ["C", "2i", 0.3037, 0.345, 0.3378], ["C", "2i", 0.3574, 0.4962, 0.3755], ["C", "2i", 0.3621, 0.3369, 0.2381], ["C", "2i", 0.4678, 0.6306, 0.3156], ["C", "2i", 0.4767, 0.4737, 0.1805], ["O", "2i", 0.0696, 0.0523, 0.3799], ["O", "2i", 0.198, 0.2047, 0.5034], ["Cl", "2i", 0.0953, 0.0449, 0.8088], ["Cl", "2i", 0.3858, 0.2373, 0.0027]], "relaxed_in": "r²SCAN+rVV10", "starting_structure": "a measured one from the Crystallography Open Database"}, "values": {"stable_charges": null, "transition_levels": null}, "ground_state": {"method": "r²SCAN+rVV10", "program": "our DFT code", "energy_above_hull_meV_per_atom": 184, "magnetic_order": "none"}, "notes_on_the_results": {"notes": ["Charges from +1 to −1 were calculated, in a supercell of 111 atoms whose images lie 9.3 Å apart. There, at one mean-value k-point, away from Γ, VASP relaxed ten defect structures with PBEsol, and then, with r²SCAN+rVV10, the best at each charge that the defect held. A relaxation stops, often at its first step in the second functional, once it is predicted to gain under 4 meV more in the first or 8 meV in the second, and that gain is counted. One that runs out of steps may have up to 50 meV left. The size correction (after Kumagai and Oba) uses a static permittivity of 4.4 to 6.0 by axis. Of two sites it is on the one that is lowest at a charge of +1, by 0.18 eV in PBEsol. Its other charges were started only there, and on another site its levels may differ.", "VASP then ran HSE06 on two of the defect's structures and on the perfect cell, with the atoms held. Those are the states that were stable in r²SCAN or might become so, and the hybrid hasn't tested any other charge. The valence-band top is the perfect cell's highest level, moved by r²SCAN's step from its k-point to the true top, and the gap of 3.6 eV is HSE06's by our DFT code.", "Its levels in HSE06 aren't settled, since not every run finished soundly.", "Counting from the valence-band top, the study from r²SCAN+rVV10's energies, in the same gap, has (+1/0) not settled.", "These further numbers aren't settled. HSE06 has only a state at a charge of +1, and so no level."], "on_the_method": {"known_error": "Twenty donors' levels were 0.13 eV from measured ones on average, but the eight deeper than 0.1 eV were 0.3 off and the worst 1.2."}}, "run_times": {"this_property": ["Our DFT code, r²SCAN single point, 2 runs (37 atoms): 8 s (24 k-points) and 15 s (108 k-points) on 16 vCPUs (AMD EPYC).", "Our DFT code, r²SCAN single point with band energies, 3 runs (37 atoms, 24 k-points): from 8 s (bands at 15 k-points) to 13 s (bands at 94 k-points) on 16 vCPUs (AMD EPYC), summing to 30 s.", "Our DFT code, HSE06 single point with band energies (37 atoms, 24 k-points, bands at 4 k-points): 4.9 min on 16 vCPUs (AMD EPYC).", "Our DFT code, r²SCAN single point with band energies (37 atoms, 56 k-points, bands at 4 k-points): 7 s on 16 vCPUs (AMD EPYC).", "Our DFT code, r²SCAN DFPT Γ-point phonons, permittivity and Born charges with their ground state (37 atoms, 42 k-points, further k-points of its own for the field's response): 89 s on 16 vCPUs (AMD EPYC).", "pydefect, finite-size charge corrections, 24 runs: 2 to 5 s each on 4 vCPUs (AMD EPYC), summing to 68 s.", "Its runs, timed or not, include those on the perfect crystal, and the semilocal search for the defect's structures."]}}